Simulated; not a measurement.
{"formula": "AsSe2", "space_group": "P2_1", "property": "electric field gradients and quadrupole couplings", "method": {"name": "r²SCAN+rVV10", "program": "dft", "known_error": "In our tests on 74 crystals, 83 quadrupole couplings of various elements lay typically 10% from the measured ones, and within 25% four times in five, though small ones can be far off."}, "notes": ["The gradients are for atoms at rest. Vzz is the tensor's principal value of largest size. A coupling is the size of eQVzz/h, for the isotope's tabulated quadrupole moment Q (Stone, IAEA, INDC(NDS)-0833, 2021). A site's number counts its element's sites in the structure's order."], "caution": "The crystal's structure or ground state is in some doubt; see the notes after the results.", "structure": {"cell": {"a": 7.496, "b": 10.446, "c": 8.162, "beta": 105.75}, "sites": [["As", "2a", 0.0426, 0, 0.3789], ["As", "2a", 0.095, 0.5075, 0.1567], ["As", "2a", 0.2585, 0.2829, 0.9312], ["As", "2a", 0.3868, 0.289, 0.467], ["Se", "2a", 0.0313, 0.2785, 0.6492], ["Se", "2a", 0.0398, 0.2822, 0.1138], ["Se", "2a", 0.2492, 0.9843, 0.6697], ["Se", "2a", 0.2745, 0.0099, 0.2117], ["Se", "2a", 0.3049, 0.5083, 0.9693], ["Se", "2a", 0.3093, 0.5104, 0.4421], ["Se", "2a", 0.3841, 0.7805, 0.6996], ["Se", "2a", 0.4113, 0.8057, 0.24]], "relaxed_in": "r²SCAN+rVV10", "starting_structure": "a guess, made by putting other elements into another crystal's structure, and relaxing or resizing it with learned potentials"}, "values": {"sites": {"As1": {"Vzz_1e21_V_per_m2": -13.5, "asymmetry": 0.22, "Vzz_axis": "at 47° to its shortest bond (to Se)", "isotope": "75As", "quadrupole_coupling_size_MHz": 101, "highest_NQR_line_MHz": 51.1}, "As2": {"Vzz_1e21_V_per_m2": -13.5, "asymmetry": 0.08, "Vzz_axis": "at 51° to its shortest bond (to Se)", "isotope": "75As", "quadrupole_coupling_size_MHz": 102, "highest_NQR_line_MHz": 50.9}, "As3": {"Vzz_1e21_V_per_m2": -14.2, "asymmetry": 0.15, "Vzz_axis": "at 42° to its shortest bond (to Se)", "isotope": "75As", "quadrupole_coupling_size_MHz": 107, "highest_NQR_line_MHz": 53.6}, "As4": {"Vzz_1e21_V_per_m2": -14.2, "asymmetry": 0.11, "Vzz_axis": "at 46° to its shortest bond (to Se)", "isotope": "75As", "quadrupole_coupling_size_MHz": 107, "highest_NQR_line_MHz": 53.6}, "Se1": {"Vzz_1e21_V_per_m2": -39.9, "asymmetry": 0.51}, "Se2": {"Vzz_1e21_V_per_m2": -37.4, "asymmetry": 0.42}, "Se3": {"Vzz_1e21_V_per_m2": -47.4, "asymmetry": 0.71}, "Se4": {"Vzz_1e21_V_per_m2": -49.7, "asymmetry": 0.78}, "Se5": {"Vzz_1e21_V_per_m2": -40.4, "asymmetry": 0.4}, "Se6": {"Vzz_1e21_V_per_m2": -40.4, "asymmetry": 0.43}, "Se7": {"Vzz_1e21_V_per_m2": -51.0, "asymmetry": 0.75}, "Se8": {"Vzz_1e21_V_per_m2": -45.1, "asymmetry": 0.75}}}, "ground_state": {"method": "r²SCAN+rVV10", "program": "dft", "energy_above_hull_meV_per_atom": 21, "magnetic_order": "none"}, "notes_on_the_results": {"notes": ["By Löwdin's projections, As2's p orbital along the axis of Vzz holds 1.10 electrons, and the two across it 0.86 each on average; As3's p orbital along the axis of Vzz holds 1.09 electrons, and the two across it 0.86 each on average; As4's p orbital along the axis of Vzz holds 1.11 electrons, and the two across it 0.88 each on average. These counts move charge from anions to cations, so they compare only between sites with like neighbours, and to about 0.03 electron. In our tests such counts followed large changes of a gradient, but not always those of about 10%.", "The remaining notes are on the crystal's structure and ground state.", "Another structure of this formula, one from Alexandria in space group C2, whose strongest bonds, judged by their lengths, form layers, lies 6 meV per atom below the crystal.", "At its size, the gap in r²SCAN+rVV10 is typically 20 to 40% too narrow, by our tests, and can be under half the real one."]}, "run_times": {"this_property": ["r²SCAN+rVV10 single point with electric field gradients (24 atoms, 72 k-points): 44 s on 16 vCPUs (AMD EPYC).", "r²SCAN+rVV10 single point (24 atoms, 72 k-points): 58 s on 16 vCPUs (AMD EPYC).", "Together these used 27 vCPU-minutes."]}}